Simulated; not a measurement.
{"formula": "PtGaS", "space_group": "P2_1", "property": "refractive index and optical absorption", "method": {"name": "r²SCAN by independent particles, moved to HSE06's gap, without excitons, local fields, phonons or spin–orbit coupling", "program": "dft", "known_error": "In our tests on 54 crystals with direct gaps over 1.2 eV, it missed the refractive index measured below the gap by 3% on average, while Abbe numbers were about a quarter too high, and absorption near the edge was often only half the measured."}, "notes": ["If p, d or f levels of Pt form a band edge, spin–orbit coupling mixes them, which can brighten a weak or forbidden transition, though not one that parity forbids, and can shrink the spread between polarisations.", "The onsets share the error of HSE06's gap. In our tests on nine compounds of Pd, Pt or Ir without moments, none an oxide, fluoride or chloride, HSE06 missed the measured gap by 0.3 eV on average, either way.", "Coordinates of k are in the reciprocal axes of the conventional cell."], "caution": "The crystal's structure or ground state is in some doubt; see the notes after the results.", "structure": {"cell": {"a": 6.08, "b": 6.08, "c": 6.179, "beta": 114.59}, "sites": [["Pt", "2a", 0.2123, 0, 0.4579], ["Pt", "2a", 0.2398, 0.4982, 0.9487], ["Ga", "2a", 0.1624, 0.8677, 0.0589], ["Ga", "2a", 0.348, 0.3672, 0.3781], ["S", "2a", 0.1695, 0.6151, 0.5545], ["S", "2a", 0.3518, 0.107, 0.8664]], "relaxed_in": "r²SCAN", "starting_structure": "a calculated one from the Alexandria database"}, "values": {"refractive_index_at_long_wavelengths": 4.57, "electronic_permittivity": 20.9, "refractive_index_at_589_nm": 3.91, "refractive_index_at_589_nm_by_polarisation": {"at 16° from c": 3.29, "at 41° from a": 4.11, "along b": 4.32}, "birefringence_at_long_wavelengths": 0.454, "birefringence_at_589_nm": 1.032, "abbe_number": null, "onset_of_direct_absorption_at_1_per_μm_eV": 0.72, "onset_above_band_gap_eV": 0.1, "onset_of_direct_absorption_at_10_per_μm_eV": 1.04, "direct_absorption_at_589_nm_per_μm": 30, "efficiency_of_an_ideal_solar_cell_0.5_μm_thick_by_direct_absorption_percent": 18.7}, "ground_state": {"method": "r²SCAN", "program": "dft", "energy_above_hull_meV_per_atom": 117, "magnetic_order": "none"}, "notes_on_the_results": {"notes": ["Every transition is moved up by 0.28 eV, which makes the least direct gap 0.69 eV, as in HSE06. The band gap in HSE06 is 0.61 eV, and without phonons nothing is absorbed between the two.", "The transition across r²SCAN's least direct gap, at a point near k = (0.39, 0.01, 0.27), is weak: its Kane energy 2|p|²/m is 0.53 eV, as a mean over polarisations. The first transition at that point whose mean Kane energy is 1 eV or more lies 1.94 eV higher.", "Some polarisation reaches 1 per μm at 0.69 eV, and at 0.91 eV all of them do, a spread of 0.21 eV. The first polarisation lies at 19° from a and the last at 51° from c, 83° apart.", "Up to 8 eV, the mean ε₂, smoothed by 0.1 eV, has peaks of 20 at 1.4 eV, 16 at 2.6 eV and 17 at 3.8 eV.", "Light of 589 nm lies above the direct gap, so the index there is the real part of a complex one, which we haven't tested and which can change fast with the wavelength. The mean index doesn't rise from 656 nm to 486, where it is 4.01 and 3.96, so it has no Abbe number.", "Sunlight (AM1.5G) offers 61.8 mA/cm² above the band gap of 0.61 eV, of which a film 500 nm thick on a mirror, with no reflection at its front, absorbs 59.4 by direct transitions. With only the radiative loss of a perfect absorber with that gap, a film's efficiency would be 18.7%.", "The remaining notes are on the crystal's structure and ground state.", "In r²SCAN, a gap as narrow as this crystal's is often half the real one, or less."]}, "run_times": {"this_property": ["HSE06 single point with band energies (12 atoms, 72 k-points, bands at 13 k-points): 44 s on 16 vCPUs (AMD EPYC).", "HSE06 single point (12 atoms, 72 k-points): 39 s on 16 vCPUs (Intel Xeon).", "r²SCAN single point with independent-particle optics (12 atoms, 168 k-points, 84-point k-mesh for the optics, 137 bands, k·p interpolation between the k-points): 1.9 min on 4 vCPUs (Intel Xeon).", "r²SCAN single point with independent-particle optics (12 atoms, 168 k-points, 1 k-point for the optics, 35 empty bands): 91 s on 4 vCPUs (Intel Xeon).", "Together these used 36 vCPU-minutes."]}}